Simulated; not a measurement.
{"formula": "PdGa12Al6", "space_group": "R-3", "property": "Bader charges", "method": {"name": "r²SCAN, with Bader's analysis of the density", "program": "our DFT code", "known_error": "In our tests on over 100 crystals, our DFT code's and VASP's mean charges of an element differed by 0.01 e in the median, and by about 0.3 e at most, in perchlorates, where our DFT code's match a calculation with all the electrons."}, "notes": ["Sites are numbered by element in the order of the structure's list, and are given only where an element's atoms differ by 0.05 e or more.", "A Bader charge is not an oxidation state: in a salt it's usually smaller, and in an alloy it also counts how the atoms share the space.", "Our own script averages the atoms' charges, and gives any maximum of the density on a bond between two like atoms of a non-metal or metalloid to those atoms.", "Electrons between the atoms, as in an electride, count as an atom's unless the density has a maximum there."], "values": {"mean_charges_e": {"Pd": -0.61, "Ga": -0.41, "Al": 0.93}, "charges_of_unlike_sites_e": {"Ga1": -0.2, "Ga2": -0.62}, "mean_basin_volumes_Å3": {"Pd": 21.5, "Ga": 20.4, "Al": 13.3}}, "structure": {"cell": {"a": 10.777, "c": 10.334}, "sites": [["Pd", "3a", 0, 0, 0], ["Ga", "18f", 0.0543, 0.2527, 0.9343], ["Ga", "18f", 0.056, 0.2625, 0.4386], ["Al", "18f", 0.0347, 0.1655, 0.6921]], "relaxed_in": "r²SCAN", "starting_structure": "a calculated one from the Alexandria database"}, "ground_state": {"method": "r²SCAN", "program": "our DFT code", "energy_above_hull_meV_per_atom": 137, "magnetic_order": "none"}, "run_times": {"this_property": ["Our DFT code, r²SCAN single point with Bader charges (19 atoms, 275 k-points): 11 s on 16 vCPUs (AMD EPYC)."]}}